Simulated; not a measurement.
{"series": "Planar faults in fcc Rh", "what_changes": "the fault or slip", "about": "These values are gathered from the members' own records, and the series may have further members that aren't given here. A pair of members is compared in the methods that have both. The methods disagree on it if two put it in opposite orders, each by more than any stated margin, and it's otherwise too close to tell if one is within that margin. Signs are counted likewise. A percentage is null where the mean size is within the margin. Agreement between methods doesn't show that they're right.", "quantities": [{"quantity": "the fault's energy, in mJ/m²", "methods_and_checks": ["r²SCAN relaxed a member in the DFT code, with plane waves and PAW, and any other functional is a single point on that structure, scaled to its own volume but for HSE06 and TASK. Against measured intrinsic faults in eight fcc metals, three of them from compilations, the median error was 7% (11 mJ/m²) in r²SCAN, 9% in PBEsol and 21% in RPBE. Other stackings weren't checked, nor any hcp metal but Co."], "members": [{"member": "coherent twin boundary on (1 1 1)", "r2SCAN": 118.0, "PBEsol": 107.0, "RPBE": 92.5, "LDA": 112.0}, {"member": "extrinsic stacking fault on (1 1 1)", "r2SCAN": 236.0, "PBEsol": 215.0, "RPBE": 186.0, "LDA": 226.0}, {"member": "inclusion of four hexagonally stacked layers on (1 1 1)", "r2SCAN": 519.0, "PBEsol": 464.0, "RPBE": 401.0, "LDA": 488.0}, {"member": "intrinsic stacking fault on (1 1 1)", "r2SCAN": 248.0, "PBEsol": 224.0, "RPBE": 194.0, "LDA": 235.0}, {"member": "twin lamella three spacings thick on (1 1 1)", "r2SCAN": 232.0, "PBEsol": 211.0, "RPBE": 183.0, "LDA": 222.0}], "agreement": {"margin": 2.0, "all methods": {"on_each_member's_sign": {"agree": 5, "disagree": 0}, "on_each_pair's_order": {"agree": 10, "disagree": 0}}, "PBEsol against r2SCAN": {"on_each_member's_sign": {"agree": 5, "disagree": 0}, "on_each_pair's_order": {"agree": 10, "disagree": 0}, "mean_difference": -26.4, "mean_absolute_difference_as_percent_of_the_mean_size": 9.8, "mean_absolute_difference_in_changes_between_members_as_percent_of_their_mean_size": 11.1}, "RPBE against r2SCAN": {"on_each_member's_sign": {"agree": 5, "disagree": 0}, "on_each_pair's_order": {"agree": 10, "disagree": 0}, "mean_difference": -59.3, "mean_absolute_difference_as_percent_of_the_mean_size": 21.9, "mean_absolute_difference_in_changes_between_members_as_percent_of_their_mean_size": 23.2}, "LDA against r2SCAN": {"on_each_member's_sign": {"agree": 5, "disagree": 0}, "on_each_pair's_order": {"agree": 10, "disagree": 0}, "mean_difference": -14.0, "mean_absolute_difference_as_percent_of_the_mean_size": 5.2, "mean_absolute_difference_in_changes_between_members_as_percent_of_their_mean_size": 6.5}}}]}